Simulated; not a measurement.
{"formula": "Bi3FeMo2O12", "space_group": "C2/c", "property": "the electronic and static permittivities, Born charges and optical vibrations at Γ", "method": {"name": "the dielectric response, starting from the crystal as relaxed in r²SCAN", "program": "our DFT code", "run_in": "r²SCAN, with HSE06's ε∞", "as_run": ["Our DFT code calculated the vibrations at Γ and the Born charges in r²SCAN, from the forces and the Berry phases with atoms moved, for the relaxed crystal, in its magnetic order and averaged over that order's domains. Perturbation theory here doesn't take that functional with spin, so the electronic permittivity is HSE06's, on the same structure. In our tests HSE06's electronic permittivity was 5% below the measured one in MnO, and 7 to 25% below PBEsol+U's in four oxides."], "by_quantity": ["birefringence: HSE06, on the structure from r²SCAN, of the electrons alone, at long wavelengths; in size", "electronic permittivity: HSE06, on the structure from r²SCAN", "refractive index: HSE06, on the structure from r²SCAN, of the electrons alone, at long wavelengths"], "in_general": "Perturbation theory gives the electronic permittivity and, except in most magnets, the Born charges. Where it can't take the ground state's functional, another stands in. Harmonic vibrations give the ions' part. Against measurements, r²SCAN's electronic permittivity was typically 5% off (HSE06's 2%), at worst 31% high or 66% low, and the top frequency 3%. Across 120 crystals, r²SCAN's static permittivity was typically 4% off below 20, and 21% above. Our DFT code gives the electrons' response and force constants. A repeat uses VASP. Our own scripts take slopes where runs give only forces or Berry phases, impose symmetry and sum rules, find the modes, and apply Gonze and Lee's formulas."}, "notes": ["Our DFT code calculated the vibrations at Γ and the Born charges in r²SCAN, from the forces and the Berry phases with atoms moved, for the relaxed crystal, in its magnetic order and averaged over that order's domains. Perturbation theory here doesn't take that functional with spin, so the electronic permittivity is HSE06's, on the same structure. In our tests HSE06's electronic permittivity was 5% below the measured one in MnO, and 7 to 25% below PBEsol+U's in four oxides."], "structure": {"cell": {"a": 16.935, "b": 11.666, "c": 5.282, "beta": 107.51}, "sites": [["Bi", "4e", 0, 0.1534, 0.25], ["Bi", "8f", 0.1512, 0.3875, 0.4061], ["Fe", "4e", 0, 0.6209, 0.25], ["Mo", "8f", 0.1685, 0.1275, 0.9242], ["O", "8f", 0.0493, 0.2955, 0.5272], ["O", "8f", 0.0877, 0.4573, 0.0022], ["O", "8f", 0.0917, 0.0465, 0.6963], ["O", "8f", 0.1155, 0.2086, 0.1187], ["O", "8f", 0.2169, 0.2123, 0.7398], ["O", "8f", 0.2466, 0.0415, 0.1421]], "relaxed_in": "r²SCAN", "starting_structure": "a calculated one from the Materials Project"}, "values": {"electronic_permittivity": "5.1 (in HSE06, on the structure from r²SCAN)", "static_permittivity": 26.7, "refractive_index": "2.258 (in HSE06, on the structure from r²SCAN)", "birefringence": "0.096 (in HSE06, on the structure from r²SCAN)", "lowest_optical_vibration_at_Γ_in_cm⁻¹": "48 (in r²SCAN)", "highest_vibration_at_Γ_without_the_longitudinal_shift_in_cm⁻¹": "898 (in r²SCAN)", "highest_vibration_at_Γ_with_the_longitudinal_shift_in_cm⁻¹": 908}, "notes_on_the_results": {"notes": ["Electronic permittivity ε∞, with the ions held: 4.83 along b, and from 5.21 to 5.26 in the plane of a and c, with a mean of 5.10. Well below the gap and above the vibrations, the mean gives a refractive index of 2.258, and the birefringence is 0.096.", "Born charges in e, as means over directions, with their range over an element's sites: Bi +4.99 to +5.13, Fe +3.41, Mo +5.31, O −2.72 to −2.08.", "Static permittivity, with the ions free and the cell held: 26.6 along b, and from 24.4 to 29.0 in the plane of a and c, with a mean of 26.7. Of the 21.6 that the ions add to the mean, 4.01 comes from the vibration at 75 cm⁻¹ (kinetic energy 42% Bi, 29% Mo and 28% O), 3.94 from that at 78 cm⁻¹ (43% Mo, 37% O and 19% Bi) and 2.99 from that at 113 cm⁻¹ (41% O, 33% Bi and 26% Mo). The lowest vibration that adds 0.1 or more is at 65 cm⁻¹ (75% Bi, 13% Mo and 10% O), and adds 0.47. The polar vibrations' mean frequency, weighted by what each adds and taken over inverse squares, is 100 cm⁻¹.", "Optical vibrations at Γ, without the longitudinal shift, run from 48 to 898 cm⁻¹, and number 105. The lowest one's kinetic energy is 89% Bi, and the highest one's 97% O. With the field that a long polar wave brings, the highest frequency in any direction is 908 cm⁻¹, and that vibration's kinetic energy is 91% O.", "A comparison in PBEsol, with a U of 3.5 eV on Fe and 4.38 eV on Mo, on the crystal relaxed again, gave no result. One of its runs stopped before its end."]}, "run_times": {"this_calculation": ["Our DFT code, r²SCAN finite-difference Γ-point phonons with their ground state (72 atoms, 3×3×3 k-mesh, spin-polarised): 6.9 h on 16 vCPUs (AMD EPYC).", "Our DFT code, r²SCAN single point with Berry-phase polarisation, 109 runs (72 atoms, 3×3×3 k-mesh, spin-polarised): 11 to 50 min each on 16 vCPUs, summing to 32 h.", "Our DFT code, HSE06 single point (72 atoms, 8 k-points, spin-polarised): 8.4 min on 16 vCPUs (AMD EPYC).", "Our DFT code, HSE06 DFPT permittivity and Born charges with their ground state (72 atoms, 8 k-points, spin-polarised): 5.6 h on 32 vCPUs (AMD EPYC).", "Our DFT code, PBEsol+U single point, 2 runs (72 atoms, spin-polarised): 32 s (18 k-points) and 80 s (48 k-points) on 16 vCPUs (AMD EPYC).", "Our DFT code, PBEsol+U relaxation (72 atoms, 18 k-points, spin-polarised, 6 steps): 99 s on 16 vCPUs (Intel Xeon).", "Our DFT code, PBEsol+U single point with band energies, 3 runs (72 atoms, 48 k-points, spin-polarised): from 94 s (bands at 23 k-points) to 2.2 min (bands at 45 k-points) on 16 vCPUs (AMD EPYC), summing to 5.4 min.", "Our DFT code, PBEsol+U DFPT Γ-point phonons, permittivity and Born charges with their ground state, unfinished (72 atoms, 3×3×3 k-mesh, spin-polarised): 20 h on 32 vCPUs (Intel Xeon).", "Together these used 1447 vCPU-hours."]}}